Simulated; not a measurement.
{"formula": "Ba2ZnGa", "space_group": "P2_1/m", "property": "orbital make-up of the electronic states", "method": {"name": "r²SCAN, with Löwdin's projections of the states", "program": "our DFT code", "known_error": "In our tests on 61 crystals, our DFT code and VASP agreed within 0.05 eV on a centre and 1 point on a share nine times in ten, but another choice of orbitals often changes a share by 10 to 60% of itself, and typically moves a centre by 0.1 eV, or by 0.3 for an early metal's d and 0.7 for a metal's p."}, "notes": ["Our DFT code projects the states on free atoms' orbitals, made orthogonal by Löwdin's method, and our own script averages over energy, so counts and shares are approximate.", "A shell's centre is the mean energy of the middle 80% of its filled states, over all its element's atoms, and its marks are the means around their 10% and 90% points. Its count includes its share of the bonds, so a formally empty shell has one too.", "In our tests against measurement (in arXiv:1505.05245 and arXiv:2007.11150), r²SCAN put the d states of Zn and Cd 1.6 to 3.2 eV too high.", "Energies are from the Fermi level, and states are counted down to −17 eV. A shell may have gaps between its marks, so its centre is a mean and needn't be a level. Weight in a distant band can pull a mark far out, and the centre too.", "Densities of states are of both spins, and are converged to about 5%, except beside narrow peaks and in dips. Those at the Fermi level are averaged over about 0.1 eV, so beside a steep edge they take in its tail.", "The rest of the states lies in shells that aren't named, such as most elements' outer s, or in no orbital, as between the atoms. Most metals' empty p shells aren't projected on, so their neighbours' counts and shares take in part of that weight.", "The empty d shell of Ba is projected on for the shares, and not for the counts.", "The d shell of Ba is wide enough to take in part of the neighbours' states, so its weight at the Fermi level can be too high.", "These states are calculated without spin–orbit coupling, which would split Ba 5p."], "caution": "The crystal's structure or ground state is in some doubt; see the notes after the results.", "values": {"filled_shells": {"Ba 5p": {"electrons_per_atom": 6.0, "centre_eV": -14.31, "lower_mark_eV": -14.6, "upper_mark_eV": -14.1}, "Zn 3d": {"electrons_per_atom": 10.0, "centre_eV": -7.38, "lower_mark_eV": -7.6, "upper_mark_eV": -7.2}, "Ga 4s": {"electrons_per_atom": 1.6, "centre_eV": -5.96, "lower_mark_eV": -7.7, "upper_mark_eV": -2.7}, "Ga 4p": {"electrons_per_atom": 3.5, "centre_eV": -1.49, "lower_mark_eV": -5.1, "upper_mark_eV": -0.5}}, "states_at_the_fermi_level_per_eV_per_atom": 0.71, "mean_states_per_eV_per_atom_in_ranges_from_the_fermi_level": {"−1.5 to 0 eV": 0.71, "−0.3 to 0 eV": 0.58, "0 to 0.3 eV": 0.73, "0 to 1.5 eV": 0.87}, "shares_at_the_fermi_level_percent": {"Ba 5d": 67, "Ga 4p": 16, "Ga 4s": 1, "the rest": 15}, "states_at_the_fermi_level_per_eV_per_atom_of_its_element": {"Ba 5d": 0.96, "Zn 3d": 0.01, "Ga 4s": 0.022, "Ga 4p": 0.47}}, "structure": {"cell": {"a": 6.114, "b": 4.644, "c": 9.793, "beta": 97.8}, "sites": [["Ba", "2e", 0.2246, 0.25, 0.4202], ["Ba", "2e", 0.73, 0.25, 0.9293], ["Zn", "2e", 0.6924, 0.25, 0.2726], ["Ga", "2e", 0.1927, 0.25, 0.7682]], "relaxed_in": "r²SCAN", "starting_structure": "a calculated one from the Alexandria database"}, "ground_state": {"method": "r²SCAN", "program": "our DFT code", "energy_above_hull_meV_per_atom": 6, "magnetic_order": "ferromagnetic", "kind_of_order_is_decided_in_this_method": false}, "notes_on_the_results": {"notes": ["Within 1.5 eV of the Fermi level the density of states, per eV and atom and averaged over about 0.1 eV, is highest (1.38) at +1.30 eV. Within 1.5 eV of the Fermi level it is lowest (0.39) at −0.35 eV.", "The remaining notes are on the crystal's structure and ground state.", "Learned potentials relaxed some other structures of this formula and put them higher, and DFT didn't calculate them, so one may still be lower.", "The magnetic order is undecided, since the lowest states are too close to rank with confidence. DFT often gives a metal weak moments that the real one lacks, so this one's may not be real."]}, "run_times": {"this_property": ["Our DFT code, r²SCAN single point with density of states, 2 runs (8 atoms, 192 k-points, 1,078-point k-mesh for the density of states, spin-polarised): 99 s to 2.2 min each on 16 vCPUs (AMD EPYC).", "Of these, the runs added for the analysis of the shells (methods run: r²SCAN) used 26 vCPU-minutes.", "Of these, the runs added for the analysis of the Fermi level (methods run: r²SCAN) used 35 vCPU-minutes.", "A calculation may also rest on runs that weren't added for it."]}}